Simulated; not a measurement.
{"formula": "Cr3Ti(PO4)6", "space_group": "P1", "property": "magnetic ground state among collinear orders", "method": {"name": "r²SCAN+U (U = 1 eV on Cr and 1.4 eV on Ti)", "program": "dft", "known_error": "On oxides and halides with a U in our tests, it told rightly whether a magnet has a net moment or is an antiferromagnet in 158 of 184, missed measured ordered moments by 0.3 μB on average, and gave an order to 10 of 11 that really have none. Its competing phases and elements may have used any of our builds. Put on one zero, their energies agreed within 0.13 meV per atom in nine of ten, but about one magnetic run in fifty ended in another state."}, "notes": ["The moments are spins alone, and a site's is that within a sphere whose radius is about 0.4 of its atom's shortest bond.", "A label such as Cr2 counts that element's sites, in the structure's order.", "With a U, an order of the d orbitals can distort a crystal far more than it really does."], "caution": "Some of these results are doubtful; see the notes after them.", "values": {"magnetic_order": "ferromagnetic", "kind_of_order_is_decided_in_this_method": true, "net_moment_μB_per_formula_unit": 4.0, "magnetisation_T": 0.11, "site_moments_μB": {"Cr2": 1.75, "Cr1": 1.32, "Cr3": 1.31, "O24": -0.08, "O5": -0.09, "O19": -0.04, "O16": -0.05, "O22": -0.07, "O13": -0.05, "O4": -0.04, "O1": -0.05, "O6": -0.05, "O2": -0.09, "O21": -0.04, "O18": -0.03, "O9": -0.03, "O12": -0.07, "O8": -0.06, "O23": -0.05, "O20": -0.03, "O14": -0.11}, "list_of_orders": [{"order": "parallel spins", "energy_meV_per_magnetic_atom": 0}, {"order": "spins opposed in all of the Cr1–Cr2 pairs at 4.68 Å, none of the Cr1–Cr3 pairs at 4.90 Å and none of the Cr1–Cr2 pairs at 5.38 Å", "energy_meV_per_magnetic_atom": 16.5}, {"order": "spins opposed in none of the Cr1–Cr2 pairs at 4.68 Å, half of the Cr1–Cr3 pairs at 4.90 Å and 1/3 of the Cr1–Cr2 pairs at 5.38 Å", "energy_meV_per_magnetic_atom": 25}]}, "structure": {"cell": {"a": 8.248, "b": 8.262, "c": 8.586, "alpha": 118.35, "beta": 90.34, "gamma": 119.78}, "sites": [["Cr", "1a", 0, 0, 0], ["Cr", "1a", 0.2189, 0.4371, 0.6523], ["Cr", "1a", 0.7203, 0.4444, 0.1627], ["Ti", "1a", 0.5037, 0.0067, 0.5069], ["P", "1a", 0.102, 0.9402, 0.3344], ["P", "1a", 0.3265, 0.9405, 0.8319], ["P", "1a", 0.3935, 0.4976, 0.3352], ["P", "1a", 0.6131, 0.5067, 0.8287], ["P", "1a", 0.8381, 0.23, 0.3302], ["P", "1a", 0.8933, 0.2244, 0.8343], ["O", "1a", 0.0385, 0.4017, 0.485], ["O", "1a", 0.0409, 0.915, 0.1496], ["O", "1a", 0.0477, 0.3945, 0.8], ["O", "1a", 0.09, 0.1197, 0.4946], ["O", "1a", 0.1222, 0.8875, 0.8503], ["O", "1a", 0.237, 0.2822, 0.1553], ["O", "1a", 0.3057, 0.9837, 0.3603], ["O", "1a", 0.3357, 0.7475, 0.8009], ["O", "1a", 0.341, 0.9656, 0.6676], ["O", "1a", 0.386, 0.689, 0.3616], ["O", "1a", 0.3905, 0.4782, 0.5021], ["O", "1a", 0.4035, 0.4524, 0.7947], ["O", "1a", 0.4874, 0.1525, 0.0139], ["O", "1a", 0.5949, 0.5449, 0.3063], ["O", "1a", 0.623, 0.3257, 0.6685], ["O", "1a", 0.6684, 0.5301, 0.012], ["O", "1a", 0.6847, 0.0653, 0.3712], ["O", "1a", 0.7, 0.0454, 0.6759], ["O", "1a", 0.7597, 0.728, 0.8492], ["O", "1a", 0.7683, 0.3635, 0.3157], ["O", "1a", 0.8586, 0.0972, 0.1433], ["O", "1a", 0.8601, 0.3527, 0.0167], ["O", "1a", 0.9561, 0.7203, 0.3166], ["O", "1a", 0.9704, 0.0995, 0.8607]], "relaxed_in": "r²SCAN+U (U = 1 eV on Cr and 1.4 eV on Ti)", "starting_structure": "a calculated one from the Alexandria database"}, "ground_state": {"method": "r²SCAN+U", "program": "dft", "energy_above_hull_meV_per_atom": 75}, "notes_on_the_results": {"notes": ["By their coarse meshes of k-points, the list's energies can be several meV off.", "The crystal's relaxation moved far from the starting structure.", "The crystal's relaxation began in space group R3 with 34 atoms in the primitive cell, and didn't keep that symmetry.", "This is the lowest state found from 35 collinear starts. The list's distances and energies, per Cr, are from rougher runs with fewer k-points, on one structure close to the final one. With the two compared states relaxed and with the full k-points, the best other state lies 14.7 meV per Cr higher. The list leaves out further states, from +34 up.", "The starting structure's symmetry leaves electrons in a partly filled degenerate level, so strains that split it were tried too, and led to this state.", "Parallel spins gain 16.1 meV per Cr on leaving the crystal's symmetry, under which the electrons share a degenerate level's orbitals equally. That comes from filling some of those orbitals rather than others, together with the distortion, and mostly from the filling if the atoms hardly move.", "The electrons with a U may settle in several states, and this is the lowest that a search found in this cell. The orbitals with a U have less symmetry than the starting structure, and the atoms were free to follow.", "In our tests on oxides of tetravalent or pentavalent Cr, so narrow a gap in r²SCAN with a U was typically a quarter of HSE06's. So it may be several times too narrow, though the only one that we could set against measurement was too wide."]}}